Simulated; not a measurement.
{"formula": "Sr0.095Ba0.905TiO3", "space_group": "Pm-3m", "property": "random alloy", "of": {"alloy": "Sr1-xBaxTiO3", "x": 0.905}, "method": {"name": "r²SCAN on a special quasirandom cell of 105 atoms, at 0 K and without the entropy of mixing; the gap is HSE06's without spin–orbit coupling, self-consistent on one k-point, plus what a dense mesh adds in the end members, and with degenerate band edges averaged", "program": "The DFT code, and icet 4.0 for the arrangement", "known_error": "We have no test on such alloys, and in our tests on seven alloys with a gap and no moments, whose interaction parameters were between 0 and 0.25 eV, those lay 0.03 eV from measured or fitted values on average, usually above."}, "notes": ["In our tests two codes' mixing energies differed by up to 1.3 meV per atom, which here would be 0.08 eV in the interaction parameter.", "The cell holds only 2 Sr atoms, so it is a rough stand-in for a random alloy.", "The distances are means over each shared site's 12 nearest atoms in the structure that is given, and leave out any bond that the cell has formed since.", "Our list of phases has no other structure of this formula, so none was compared."], "caution": "Some of these results are doubtful; see the notes after them.", "structure": {"cell": {"a": 4.013}, "sites": [[{"Sr": 0.095, "Ba": 0.905}, "1a", 0, 0, 0], ["Ti", "1b", 0.5, 0.5, 0.5], ["O", "3c", 0, 0.5, 0.5]], "relaxed_in": "r²SCAN", "starting_structure": "one between the relaxed SrTiO3 and BaTiO3, both begun in the structure of SrTiO3, which is a measured one from the Crystallography Open Database"}, "values": {"band_gap_eV": null, "end_members_gaps_in_this_structure_eV": {"SrTiO3": 3.34, "BaTiO3": 3.22}, "mixing_energy_meV_per_atom": -6.0, "interaction_parameter_eV_per_shared_site": -0.35, "formation_energy_eV_per_atom": -3.411, "density_g_per_cm3": 5.87, "volume_Å3_per_atom": 12.92, "volume_above_vegards_law_percent": 2.0, "mean_lengths_of_the_given_structures_bonds_Å": {"Sr–O": 2.81, "Ba–O": 2.84}}, "ground_state": {"method": "r²SCAN", "program": "dft", "energy_above_hull_meV_per_atom": 2}, "notes_on_the_results": {"notes": ["The cell didn't keep the structure that is given, since the atoms of one kind of site moved 0.14 Å together, so its values are those of a distorted form.", "Its gap in HSE06 has no value. Taken as they stand, this cell's levels give 3.98 eV, but that is 0.7 eV above the line between the end members' gaps, which may come from a distortion that they weren't free to make, or from so small a cell's lack of the clusters that would narrow it.", "By a learned potential, BaTiO3 would distort in this structure and gain 8 meV per atom. Its energy and volume leave that out, while the alloy's cell was free to distort, so the mixing energy may be too low, and the departure from Vegard's law may be the distortion's.", "Among measured and predicted phases the hull is of BaTiO3 (R3m) and SrTiO3 (I4/mcm), and lies 8 meV per atom below the end members in this structure, from which the mixing energy is taken.", "The structure is the supercell's average, in SrTiO3's symmetry, and the atoms lie up to 0.16 Å from its sites. A learned potential took the relaxation's first steps, and DFT finished it.", "The formation energy is relative to bcc Ba, fcc Sr (ferromagnetic in r²SCAN, unlike the real metal; the moments lower it by about 8 meV per atom), ω-Ti (lower in r²SCAN than its usual form) and O₂ molecules."]}, "run_times": {"this_property": ["r²SCAN single point, 6 runs (5 atoms): from 2 s (686 k-points) to 12 s (128 k-points, spin-polarised) on 4 vCPUs (Intel Xeon), summing to 33 s.", "r²SCAN relaxation, 2 runs (5 atoms, 128 k-points, 3 steps): 3 to 11 s each on 4 vCPUs (Intel Xeon).", "r²SCAN relaxation (105 atoms, 2×2×2 k-mesh, 5 steps): 7.3 min on 16 vCPUs (AMD EPYC).", "r²SCAN single point with band energies, 6 runs (5 atoms): from 2 s to 7 s (both of those: 128 k-points, bands at 44 k-points) on 4 vCPUs (Intel Xeon), summing to 20 s.", "r²SCAN single point with band energies (105 atoms, 1 k-point, bands at 2 k-points): 90 s on 16 vCPUs (AMD EPYC).", "The learned potential PET-MAD, first guess at the structure, which DFT may not use (5 atoms): 12 s on 4 vCPUs (AMD EPYC).", "The learned potential PET-MAD, relaxations of the shaken end members, with the choice of their supercell (105 atoms): 7.1 min on 4 vCPUs (AMD EPYC).", "HSE06 single point with band energies, 4 runs (5 atoms, bands at 2 k-points): from 5 s (128 k-points) to 10 s (21 k-points) on 16 vCPUs (Intel Xeon), summing to 29 s.", "icet and the learned potential PET-MAD, search for a special quasirandom structure, and its relaxation to start DFT from (105 atoms): 1.7 min on 4 vCPUs (Intel Xeon).", "r²SCAN+SOC single point with band energies, 2 runs (5 atoms, 21 k-points, bands at 2 k-points): 7 to 8 s each on 4 vCPUs (Intel Xeon).", "HSE06 single point with unfolded bands (105 atoms, 1 k-point, bands at 2 k-points): 17 min on 16 vCPUs (AMD EPYC).", "Together these used 7.7 vCPU-hours.", "Its runs, timed or not, include those on its pure end members."]}}